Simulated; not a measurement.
{"formula": "InGaAs2", "space_group": "I-42d", "property": "point defect", "of": {"defect": "interstitial Ga"}, "method": {"name": "r²SCAN+rVV10 supercell at one k-point, searched from several starting structures in PBEsol, corrected for its size, and set against HSE06's band edges", "program": "VASP 6.6.1, with our DFT code for the band edges and the permittivity, and pydefect 0.10.1 for the correction", "known_error": "This sort of defect wasn't checked systematically, but donors' levels deeper than 0.1 eV were 0.4 eV from measured ones on average, and anion vacancies' 0.6 eV; formation energies were 0.5 eV off for Schottky and Frenkel pairs, nearly all in halides, and a like calculation of neutral oxygen vacancies was 0.8 eV off."}, "notes": ["Charges from +3 to −1 were calculated, in a supercell of 48 atoms whose images lie 11.0 Å apart. There, at one mean-value k-point, away from Γ, VASP relaxed nine defect structures with PBEsol, and then, with r²SCAN+rVV10, the best at each charge that the defect held. A relaxation stops, often at its first step in the second functional, once it is predicted to gain under 4 meV more in the first or 8 meV in the second, and that gain is counted. One that runs out of steps may have up to 50 meV left. The size correction (after Kumagai and Oba) uses a static permittivity of 13.8 to 13.9 by axis, from our DFT code's perturbation theory with r²SCAN. That functional gives this crystal a direct gap of only 0.53 eV, so the permittivity is a rough one, from a coarse k-mesh that avoids the points of high symmetry."], "caution": "Some of these results are doubtful; see the notes after them.", "values": {"host_band_gap_eV": 0.86, "stable_charges": [1, 0], "further_charges_may_be_stable": true, "transition_levels": [{"charges": "+1/0", "above_valence_band_eV": 0.86, "below_conduction_band_eV": 0.0, "kind": "shallow donor"}], "formation_energy_with_fermi_level_at_valence_band_top_eV": {"+2": 1.86, "+1": 1.78, "0": 2.63}, "formation_energy_with_fermi_level_in_mid_gap_eV": 2.21, "growth_for_these_energies": {"favours_the_defect": "most", "chemical_potentials_from_elements_at_0_K_eV": {"Ga": -0.16}, "in_equilibrium_with": ["the phases into which the crystal would decompose, in its place", "elemental In", "solid GaAs from the Materials Project"]}, "opposite_growth": {"chemical_potentials_from_elements_at_0_K_eV": {"Ga": -0.88}, "in_equilibrium_with": ["the phases into which the crystal would decompose, in its place", "elemental As", "solid InAs from the Materials Project"], "adds_to_formation_energy_eV": 0.72}}, "structure": {"cell": {"a": 5.875, "c": 11.654}, "sites": [["In", "4a", 0, 0, 0], ["Ga", "4b", 0, 0, 0.5], ["As", "8d", 0.2757, 0.25, 0.125]], "relaxed_in": "r²SCAN+rVV10", "starting_structure": "a calculated one from the Alexandria database"}, "ground_state": {"method": "r²SCAN+rVV10", "program": "our DFT code", "energy_above_hull_meV_per_atom": 8, "magnetic_order": "none"}, "notes_on_the_results": {"notes": ["Aligned by the mean electrostatic potential, HSE06's valence-band top lies 0.15 eV below r²SCAN+rVV10's, and its conduction-band bottom 0.21 eV above r²SCAN+rVV10's, whose gap is 0.50 eV with the supercell's settings. Unless it is said below, a deep level stays put while those edges move, so its depth changes by that edge's shift.", "The level (+1/0) is shallow: no deeper state of its electron was found by a search that began in PBEsol, and a hydrogen-like model with a calculated band mass of 0.058 free-electron masses binds it by under 0.01 eV.", "At a charge of +1, it has 2 Ga at 2.70 Å, 2 In at 2.80 Å and 6 As at 2.85 to 3.07 Å.", "At a charge of +3 it or the atoms near it can rearrange, but the best such structure that was found seems to miss being stable by 0.34 eV (which isn't settled) where it comes nearest: it has 4 As at 2.52 to 2.55 Å, 1 In at 3.00 Å and 1 Ga at 3.04 Å.", "These energies put the crystal 8 meV per atom above its competing phases of other formulas, which is within the functional's error, so it is taken as level with them, which narrows the chemical potentials' range or fixes them. From its element at 0 K, whatever else that would form, it costs 0.16 eV less.", "This method gives each carrier all of its band edge's move from r²SCAN to HSE06, or none of it, though a carrier may really take a part. Carriers in a wide orbital are given all of it, which raises the calculated state by 0.3 eV at a charge of +3, 0.1 eV at +2 and 0.4 eV at −1, and may be too much. So the energy at a charge of +3 or −1 turns on that, and isn't settled.", "These numbers aren't settled, and are only for information. With the Fermi level at the valence-band top, the formation energy came out at 2.12 eV at a charge of +3 and 5.68 eV at −1.", "At a charge of +2, where it isn't stable, the last carriers may be the band's own, which only so small a cell holds near the defect. Only its likeliest places were calculated, so a lower one may have been missed. Only the nearest neighbours are listed, so longer bonds may be left out.", "The remaining notes are on the crystal's structure and ground state.", "Only estimates put some other structures of this formula higher, so one may still be lower. They rest partly on a stored DFT result in our DFT code's r²SCAN, shifted by a fit to the scale of our DFT code's r²SCAN+rVV10, and partly on a structure that a learned potential relaxed, and DFT didn't.", "At its size, the gap in r²SCAN+rVV10 is typically 20 to 40% too narrow, by our tests, and can be under half the real one."]}, "run_times": {"this_property": ["Our DFT code, r²SCAN single point, 2 runs (8 atoms): 7 s (75 k-points) and 13 s (200 k-points) on 4 vCPUs (AMD EPYC).", "Our DFT code, r²SCAN single point with band energies, 3 runs (8 atoms): from 10 s (5×5×5 k-mesh, bands at 4 k-points) to 21 s (147 k-points, bands at 70 k-points) on 4 vCPUs (AMD EPYC), summing to 42 s.", "Our DFT code, HSE06 single point (8 atoms, 75 k-points): 31 s on 16 vCPUs (AMD EPYC).", "Our DFT code, r²SCAN DFPT permittivity and Born charges with their ground state (8 atoms, 75 k-points): 9.6 min on 4 vCPUs (AMD EPYC).", "Our DFT code, r²SCAN DFPT Γ-point phonons with their ground state (8 atoms, 75 k-points): 8.4 min on 16 vCPUs (AMD EPYC).", "pydefect, finite-size charge corrections, 12 runs: 2 to 3 s each on 4 vCPUs (AMD EPYC), summing to 27 s.", "Its runs, timed or not, include those on the perfect crystal, and any on an element, but not those behind its hull of competing phases."]}}